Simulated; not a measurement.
{"material": "amorphous La₅₇Si₃₁Al₆Y₆ oxynitride with 29% N", "family": "amorphous high-κ oxides", "design": {"base": "La", "second": "Y", "second_percent": 6, "third": "Si", "third_percent": 31, "fourth": "Al", "fourth_percent": 6, "nitrogen": 29}, "nominal_atomic_percent": {"Al": 2.45, "La": 23.31, "N": 17.14, "O": 41.97, "Si": 12.68, "Y": 2.45}, "method": "One cell of this glass, which learned potentials quenched from the melt and DFT then relaxed. One cell's values scatter about the glass's. Springs kept the hot anions from pairing. So fast a quench leaves more disorder than a real glass has, and the composition may really crystallise or unmix. VASP then calculated the cells in r²SCAN+rVV10 at one k-point, without spin. A cell counts as relaxed if no force is over 0.15 eV/Å. A learned potential proposes how the ions follow a strain or a field, and directions in which it slides are pinned. That can leave one cell's modulus a fifth too high. The moduli are Voigt's averages, an upper bound. Neighbours are counted within 1.32 times the cation's usual distance to its three nearest anions, and their means are over the cations. The mean bond length averages each kind of bond's median. The formation energy is from the elements' crystals and molecules, whose runs had their own cutoff and k-meshes, with no correction. The electrons' responses are plain r²SCAN's. The spectrum is of independent electrons on a finer mesh, with the empty bands raised by HSE06's shift. Tauc's line is fitted where α is 30,000 to 200,000 per cm, and no gap is given where it ends well below the cells' lowest transitions. The index is at 633 nm, from ε∞ in a finite field, with that spectrum's dispersion.", "check_against_measurements": {"summary": "Against measurements on dense films and bulk glasses of oxides and oxynitrides, this method's mean error, and its root-mean-square error in a change, were: density 1% low and 5% (45 cases); Young's modulus 18% low and 21% (29 cases); index 1% high and 3% (34 cases); dielectric constant κ 3% low and 37% (76 cases); Tauc gap 13% low and 23% (31 cases, and 1 with no value). Over amorphous materials of all sorts, they were 1% high and 2% for 50 bond lengths, and 1% high and 13% for 53 coordination numbers. No formation energy or thermal conductivity was compared.", "properties": {"density": {"bar": "met", "least_change_taken_as_resolved": "12%"}, "Young's modulus": {"bar": "missed, with an error in a change of 21% (23% among films), against a bar of 11% and 64% for predicting no change", "least_change_taken_as_resolved": "26%"}, "refractive index": {"bar": "missed, with an error in a change of 4.1% among films, against a bar of 3.5% and 19% for predicting no change", "least_change_taken_as_resolved": "7%"}, "dielectric constant κ": {"bar": "missed, with an error in a change of 37% (45% among films), against a bar of 15% and 90% for predicting no change", "least_change_taken_as_resolved": "57%"}, "Tauc gap": {"bar": "missed, with an error in a change of 23%, against a bar of 9% and 39% for predicting no change", "least_change_taken_as_resolved": "26%"}, "mean bond length": {"bar": "missed, with an error in a change of 2.7% among films, against a bar of 2% and 22% for predicting no change", "least_change_taken_as_resolved": "4%"}, "mean coordination number": {"bar": "missed, with an error in a change of 13% (15% among films), against a bar of 10% and 69% for predicting no change", "least_change_taken_as_resolved": "17%"}}}, "known_limit": "In the comparison with measurements, five of nine films with much La or Zr had a calculated κ of 1.6 to 1.8 times the measured one, though two of LaLuO₃ had a third too little. So a rise in κ that comes from adding either may not be real.", "atoms_in_the_cell": {"Al": 3, "La": 23, "N": 17, "O": 42, "Si": 12, "Y": 3}, "density_g_per_cm3": 5.278, "youngs_modulus_gpa": 92.645, "mean_coordination": 5.707, "mean_bond_length_angstrom": 2.299, "formation_energy_ev_per_atom": -2.932, "bulk_modulus_gpa": 89.418, "shear_modulus_gpa": 34.899, "failures": [], "structure_from_the_learned_potential": {"cubic_cell_side_angstrom": 11.463, "positions_angstrom": {"Al": [[5.435, 1.181, 1.055], [7.656, 11.107, 7.143], [1.347, 5.843, 4.593]], "La": [[10.966, 5.633, 1.937], [2.26, 8.223, 1.631], [8.327, 1.541, 2.456], [7.113, 3.233, 6.259], [5.258, 6.081, 4.272], [5.75, 9.016, 1.644], [3.931, 6.829, 10.127], [6.434, 4.97, 1.037], [3.412, 4.889, 7.139], [9.638, 3.328, 10.624], [9.663, 7.148, 5.741], [10.781, 11.362, 5.181], [4.293, 9.009, 6.232], [9.133, 7.566, 10.463], [10.228, 0.126, 9.284], [1.202, 7.59, 7.611], [11.036, 3.656, 6.736], [5.888, 3.015, 9.798], [2.759, 4.251, 1.242], [1.822, 2.724, 9.507], [10.131, 9.751, 1.894], [3.431, 1.464, 6.719], [3.322, 10.926, 10.296]], "N": [[6.858, 7.498, 5.919], [8.516, 6.719, 8.124], [6.966, 10.309, 5.591], [6.398, 5.245, 7.745], [1.115, 4.333, 3.462], [2.506, 8.676, 10.334], [7.707, 4.989, 10.36], [1.777, 5.395, 9.295], [8.33, 8.641, 3.738], [0.308, 5.864, 6.195], [0.774, 7.342, 3.586], [9.103, 5.996, 3.755], [1.527, 6.159, 0.556], [0.953, 10.179, 3.532], [9.265, 7.429, 1.358], [7.471, 10.21, 8.691], [4.381, 11.422, 4.944]], "O": [[0.582, 3.245, 0.365], [10.384, 1.234, 0.752], [5.978, 7.855, 8.523], [4.003, 1.556, 1.945], [3.729, 10.119, 1.641], [3.434, 7.235, 7.661], [1.5, 0.866, 11.389], [6.657, 1.4, 4.255], [0.094, 7.493, 9.925], [4.16, 2.962, 8.456], [5.506, 8.612, 4.042], [6.663, 11.397, 1.46], [6.811, 6.805, 2.441], [9.524, 11.435, 3.419], [8.19, 1.549, 10.098], [11.044, 2.316, 9.008], [9.137, 3.504, 4.945], [1.039, 1.706, 2.455], [0.191, 2.079, 4.949], [0.266, 9.857, 9.171], [11.118, 8.957, 5.658], [0.396, 9.257, 0.419], [6.38, 0.965, 6.769], [6.945, 4.237, 3.885], [9.099, 9.984, 11.196], [5.24, 0.942, 10.792], [4.701, 10.153, 8.264], [2.396, 0.648, 8.567], [4.868, 3.55, 5.66], [5.726, 9.437, 10.591], [4.554, 4.457, 11.095], [2.71, 2.146, 4.295], [6.418, 2.633, 1.315], [9.004, 3.857, 2.204], [2.148, 8.8, 5.622], [1.789, 3.167, 7.136], [9.306, 0.275, 7.083], [8.787, 3.893, 8.068], [4.546, 4.611, 2.62], [4.425, 7.255, 0.967], [10.668, 5.446, 10.818], [3.103, 5.989, 4.997]], "Si": [[6.01, 0.222, 5.231], [1.224, 2.705, 3.848], [0.91, 8.788, 4.506], [0.859, 8.931, 10.369], [6.899, 6.907, 7.489], [0.482, 1.687, 0.884], [8.58, 4.414, 3.713], [7.01, 8.81, 4.79], [8.382, 7.225, 2.785], [7.927, 5.164, 8.676], [0.761, 5.976, 10.507], [6.004, 9.452, 8.958]], "Y": [[4.888, 2.717, 3.635], [7.327, 11.169, 10.765], [2.839, 0.032, 3.138]]}}, "structure_relaxed_by_dft": {"cubic_cell_side_angstrom": 11.465, "positions_angstrom": {"Al": [[5.423, 1.181, 1.042], [7.651, 11.111, 7.157], [1.349, 5.854, 4.595]], "La": [[10.98, 5.624, 1.948], [2.254, 8.22, 1.622], [8.316, 1.543, 2.418], [7.133, 3.214, 6.245], [5.276, 6.066, 4.279], [5.741, 9.032, 1.665], [3.926, 6.829, 10.145], [6.412, 4.985, 1.04], [3.448, 4.894, 7.147], [9.634, 3.339, 10.648], [9.669, 7.146, 5.746], [10.727, 11.359, 5.176], [4.302, 9.001, 6.24], [9.143, 7.547, 10.47], [10.233, 0.133, 9.308], [1.215, 7.585, 7.604], [11.054, 3.662, 6.743], [5.91, 3.002, 9.802], [2.762, 4.227, 1.252], [1.833, 2.75, 9.506], [10.132, 9.744, 1.898], [3.446, 1.459, 6.723], [3.307, 10.933, 10.301]], "N": [[6.845, 7.495, 5.916], [8.523, 6.715, 8.119], [6.98, 10.31, 5.598], [6.389, 5.24, 7.742], [1.097, 4.341, 3.479], [2.512, 8.678, 10.349], [7.697, 4.997, 10.367], [1.782, 5.397, 9.274], [8.332, 8.642, 3.734], [0.287, 5.882, 6.189], [0.777, 7.348, 3.576], [9.111, 5.994, 3.757], [1.545, 6.145, 0.546], [0.931, 10.195, 3.531], [9.257, 7.42, 1.346], [7.46, 10.212, 8.697], [4.39, 11.443, 4.934]], "O": [[0.555, 3.268, 0.382], [10.377, 1.235, 0.744], [5.983, 7.843, 8.527], [3.994, 1.565, 1.933], [3.707, 10.126, 1.648], [3.453, 7.238, 7.659], [1.512, 0.891, 11.402], [6.681, 1.397, 4.257], [0.11, 7.486, 9.914], [4.181, 2.946, 8.454], [5.506, 8.618, 4.051], [6.641, 11.394, 1.458], [6.815, 6.801, 2.447], [9.504, 11.446, 3.39], [8.18, 1.557, 10.121], [11.048, 2.336, 9.03], [9.149, 3.517, 4.958], [1.032, 1.718, 2.461], [0.202, 2.058, 4.974], [0.27, 9.863, 9.175], [11.12, 8.96, 5.664], [0.395, 9.245, 0.415], [6.378, 0.969, 6.774], [6.958, 4.218, 3.857], [9.121, 10.008, 11.188], [5.228, 0.931, 10.782], [4.687, 10.133, 8.294], [2.389, 0.667, 8.571], [4.896, 3.576, 5.647], [5.747, 9.402, 10.616], [4.521, 4.456, 11.086], [2.716, 2.165, 4.294], [6.413, 2.633, 1.271], [9.03, 3.854, 2.193], [2.156, 8.805, 5.61], [1.81, 3.187, 7.131], [9.308, 0.272, 7.097], [8.77, 3.884, 8.072], [4.537, 4.603, 2.626], [4.44, 7.255, 0.987], [10.676, 5.453, 10.81], [3.107, 6.011, 5.0]], "Si": [[6.023, 0.216, 5.23], [1.217, 2.708, 3.86], [0.907, 8.799, 4.498], [0.863, 8.924, 10.364], [6.9, 6.899, 7.482], [0.472, 1.7, 0.891], [8.595, 4.411, 3.704], [7.019, 8.809, 4.794], [8.387, 7.224, 2.787], [7.917, 5.167, 8.676], [0.772, 5.969, 10.498], [6.006, 9.437, 8.977]], "Y": [[4.895, 2.699, 3.636], [7.328, 11.166, 10.77], [2.819, 0.042, 3.139]]}}, "run_times": ["melt and quench on the learned potential PET-MAD-S 1.6 (with VASP's single points, to correct its pressure), 6 runs (98 to 100 atoms): 3,580 to 7,644 s each on 4 vCPUs (AMD EPYC, Intel Xeon).", "r²SCAN+rVV10 relaxation in VASP, 6 runs (98 to 100 atoms): 480 to 1,465 s each on 16 vCPUs (AMD EPYC).", "r²SCAN response to a field in VASP, 4 runs (98 to 100 atoms): 3,317 to 4,827 s each on 16 vCPUs (AMD EPYC).", "r²SCAN+rVV10 force constants in VASP, 4 runs (98 to 100 atoms): 808 to 1,313 s each on 16 vCPUs (AMD EPYC, Intel Xeon).", "r²SCAN+rVV10 elastic constants in VASP, 6 runs (98 to 100 atoms): 1,027 to 2,717 s each on 16 vCPUs (AMD EPYC, Intel Xeon).", "HSE06 levels in VASP, 4 runs (98 to 100 atoms): 393 to 558 s each on 16 vCPUs (AMD EPYC, Intel Xeon).", "r²SCAN optical spectrum in VASP, 4 runs (98 to 100 atoms): 859 to 2,112 s each on 16 vCPUs (AMD EPYC, Intel Xeon)."]}